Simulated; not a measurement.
{"formula": "CdCN2", "space_group": "R-3m", "property": "core-level binding energy in X-ray photoemission", "of": {"line": "C 1s"}, "method": {"name": "HSE06 without the valence electrons' spin–orbit coupling, with a core electron taken out of one atom in a supercell of 64 atoms, and the valence electrons relaxed (ΔSCF)", "program": "dft", "known_error": "In our tests without moments, this calculation in HSE06 missed 25 measured lines of B to Ti by 0.45 eV on average, mostly on the low side."}, "notes": ["The hole leaves the supercell charged. The DFT code adds 0.55 eV for its periodic images, with the electrons' permittivity of 3.2 to 6.0 that it gives in r²SCAN.", "Counted from the valence band's top, an energy tells as much of that top as of the atom's charge, and a spectrum that is counted from the Fermi level would lie higher.", "The energies are the calculation's own, with no measured line to set their scale. In the supercell, the DFT code's search for a lower state of the electrons was off. Satellites, vibrations and surfaces are left out.", "The remaining notes are on the crystal's structure and ground state.", "The gap in r²SCAN is typically 20 to 30% too narrow, by our tests."], "structure": {"cell": {"a": 3.547, "c": 14.548}, "sites": [["Cd", "3a", 0, 0, 0], ["C", "3b", 0, 0, 0.5], ["N", "6c", 0, 0, 0.4156]], "relaxed_in": "r²SCAN", "starting_structure": "a measured one from the Crystallography Open Database"}, "values": {"binding_energy_from_the_valence_band_top_eV": 284.8, "counted_from": "the valence band's top"}, "ground_state": {"method": "r²SCAN", "program": "dft", "energy_above_hull_meV_per_atom": 0, "magnetic_order": "none"}, "notes_on_the_results": {"notes": ["The same calculation in plain r²SCAN gives 285.50 eV. Part of that difference is the core's own, and alike in all of the element's crystals."]}, "run_times": {"this_property": ["HSE06 single point (4 atoms, 128 k-points): 7 s on 16 vCPUs (AMD EPYC).", "r²SCAN DFPT permittivity and Born charges with their ground state (4 atoms, 320 k-points): 42 s on 4 vCPUs (Intel Xeon).", "pydefect, image-charge correction: 2 s on 4 vCPUs (AMD EPYC).", "HSE06 ΔSCF core-level binding energy from a ground state and a spin-polarised core-hole run (64 atoms, 2×2×2 k-mesh): 21 min on 16 vCPUs (Intel Xeon).", "r²SCAN single point (4 atoms, 128 k-points): 1 s on 4 vCPUs (AMD EPYC).", "r²SCAN ΔSCF core-level binding energy from a ground state and a spin-polarised core-hole run (64 atoms, 2×2×2 k-mesh): 71 s on 16 vCPUs (Intel Xeon).", "Together these used 6.1 vCPU-hours."]}}